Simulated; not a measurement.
{"formula": "PtB2S4O16", "space_group": "P-1", "property": "surface energy and band edges", "of": {"face": "(-1 1 1)", "termination": "O (out of BO), with O at 1.26 Å, B (out of BO) at 1.36 Å and 4 O at 1.72 Å beneath it as cut"}, "method": {"name": "r²SCAN+rVV10 on a slab, with HSE06 for the band edges that are marked so", "program": "dft", "known_error": "In our tests on ten faces, ionisation energies were on average 0.4 eV off in HSE06 and 0.8 in r²SCAN, and up to 1.1 and 1.7 too low (MgO), and seven faces' affinities 0.3 and 0.4 eV off on average, and up to 0.9 and 1.2; the surface energy is untested."}, "notes": ["Layers, chains or molecules can stay where the learned potential left them, with forces under the limit, so the outer atoms' moves are unsure.", "The cut isn't flat, but goes round some atoms.", "The cut breaks 2.8 S–O (1.53 Å) bonds per nm², for the two new faces together.", "The slab is bare and stoichiometric. A learned potential (PET-OMat) chose its cut and starting positions, from which r²SCAN+rVV10 relaxed it, with its middle held. A reconstruction may have been missed.", "The remaining notes are on the crystal's structure and ground state.", "In our tests on compounds of Rh, Ir, Pd, Pt or Au with oxygen or a halogen, the gap in r²SCAN+rVV10 was typically 30 to 50% narrower than HSE06's, which may itself be too wide.", "With spin–orbit coupling a gap in r²SCAN+rVV10 is usually too narrow, so it needn't be nearer the real one than the gap without."], "caution": "Some of these results are doubtful; see the notes after them.", "structure": {"cell": {"a": 5.354, "b": 7.218, "c": 7.866, "alpha": 73.12, "beta": 82.62, "gamma": 98.62}, "sites": [["Pt", "1a", 0, 0, 0], ["B", "2i", 0.0966, 0.2844, 0.4789], ["S", "2i", 0.0713, 0.4258, 0.7651], ["S", "2i", 0.2674, 1.031, 0.3193], ["O", "2i", 0.064, 0.0878, 0.2146], ["O", "2i", 0.1113, 0.4421, 0.3099], ["O", "2i", 0.1184, 0.749, 0.1127], ["O", "2i", 0.1704, 0.8197, 0.4523], ["O", "2i", 0.2068, 0.3709, 0.6076], ["O", "2i", 0.2757, 0.1589, 0.4433], ["O", "2i", 0.2608, 0.515, 0.8416], ["O", "2i", 0.5144, 1.0416, 0.2263]], "relaxed_in": "r²SCAN+rVV10", "starting_structure": "a guess, made by putting other elements into another crystal's structure, and relaxing or resizing it with learned potentials", "slab": {"atoms": 115, "thickness_A": 20.0, "surface_cell": {"a": 8.32, "b": 9.0, "gamma": 109.0}}}, "values": {"surface_energy_J_per_m2": 0.31, "ionisation_energy_eV": 7.5, "electron_affinity_eV": 4.58, "ionisation_energy_hse06_eV": 8.39, "electron_affinity_hse06_eV": 3.91, "gap_at_face_eV": 2.92, "tensile_surface_stress_averaged_over_directions_N_per_m": 0.6, "outer_atoms_move_out_from_slab_middle_A": {"O": -0.54}}, "ground_state": {"method": "r²SCAN+rVV10", "program": "dft", "energy_above_hull_meV_per_atom": 6, "magnetic_order": "none"}, "notes_on_the_results": {"notes": ["Relaxing forms new S–O bonds of 1.56 Å in place of severed ones.", "It moves O atoms by up to 2.6 Å, so the values are of a face that has rearranged, and may no longer end as it was cut.", "The values leave out spin–orbit coupling, which takes the crystal's gap from 2.92 to 2.71 eV, and can move both band edges.", "Another cut of this face gives 0.41 J/m².", "The remaining notes are on the crystal's structure and ground state.", "The crystal's relaxation moved far from the starting structure."]}, "run_times": {"this_property": ["The learned potential PET-OMat, first guess at the structure, which DFT may not use (23 atoms): 20 s on 4 vCPUs (AMD EPYC).", "The learned potential PET-OMat, screening and relaxations of candidate slabs, 2 runs (at most 128 atoms): 3.0 min (1 face) and 11 min (14 faces) on 16 vCPUs.", "r²SCAN+rVV10 relaxation in a fixed cell, 6 runs (cell with vacuum): from 29 s (69 atoms, 9 k-points, 5 steps) to 54 s (115 atoms, 4 k-points, 8 steps) on 16 vCPUs (AMD EPYC), summing to 4.2 min.", "r²SCAN+rVV10 single point, 11 runs: from 5 s (23 atoms, 45 k-points) to 50 s (115 atoms, 9 k-points, cell with vacuum) on 16 vCPUs (AMD EPYC), summing to 3.7 min.", "r²SCAN+rVV10 single point with band energies, 5 runs: from 6 s (23 atoms, 45 k-points, bands at 1 k-point) to 85 s (115 atoms, 9 k-points, bands at 17 k-points, cell with vacuum) on 16 vCPUs (AMD EPYC), summing to 3.3 min.", "HSE06 single point with band energies (23 atoms, 45 k-points, bands at 3 k-points): 39 s on 16 vCPUs (AMD EPYC).", "HSE06 single point, 3 runs (4 k-points, cell with vacuum): from 23 s (46 atoms) to 67 s (69 atoms) on 16 vCPUs (AMD EPYC), summing to 2.6 min.", "Together these used 7.7 vCPU-hours.", "These runs were for 3 cuts of its faces together."]}}